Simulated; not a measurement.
{"material": "amorphous In₄₄Ga₂₈Zn₂₈ oxide", "nominal_atomic_percent": {"Ga": 11.86, "In": 18.64, "O": 57.63, "Zn": 11.86}, "how_its_cells_were_made": "The learned potential PET-MAD-S 1.6 cooled 6 melts of about 98 atoms (starting temperature 3100 to 3800 K) at 71 to 210 K/ps, with its pressure corrected to DFT's, to 45% of their starting temperature, and then to 300 K in a few ps. VASP, in r²SCAN+rVV10 without spin, then relaxed each glass's atoms and volume at 0 K. Springs kept the hot anions from pairing. So fast a quench leaves more disorder than a real glass has, and the composition may really crystallise or unmix.", "cell": "Number 3 of 6. One cell's values scatter about the glass's.", "atoms_in_the_cell": {"Ga": 12, "In": 18, "O": 56, "Zn": 11}, "structure": {"method": "A learned potential's quench, last relaxed in r²SCAN+rVV10 by our DFT code.", "cubic_cell_side_angstrom": 10.752, "positions_angstrom": {"Ga": [[1.39, 7.2, 0.2], [2.41, 1.79, 2.87], [10.13, 1.23, 7.3], [2.89, 3.77, 7.87], [8.54, 6.73, 5.41], [7.47, 3.79, 5.79], [2.35, 9.95, 1.11], [0.18, 2.64, 9.54], [7.69, 2.8, 1.15], [5.4, 6.19, 4.65], [8.79, 10.11, 5.9], [2.27, 1.01, 6.39]], "In": [[2.88, 6.71, 6.31], [9.64, 7.91, 2.28], [6.84, 9.31, 1.57], [10.23, 7.43, 8.1], [4.82, 9.0, 9.48], [10.08, 9.93, 10.24], [5.98, 3.56, 9.66], [4.75, 1.22, 0.93], [0.11, 4.2, 6.15], [1.05, 9.03, 5.13], [6.94, 1.09, 3.97], [9.93, 3.48, 3.2], [2.16, 4.1, 0.42], [7.46, 7.22, 9.82], [6.09, 8.86, 6.55], [7.01, 0.57, 8.93], [4.23, 9.59, 4.01], [10.1, 0.29, 2.64]], "O": [[3.52, 2.34, 6.86], [5.56, 5.66, 2.93], [3.21, 0.1, 2.52], [0.62, 1.86, 3.18], [2.25, 7.38, 4.4], [6.62, 9.74, 10.32], [8.6, 1.93, 2.49], [8.56, 4.41, 1.75], [9.51, 6.09, 9.51], [0.78, 8.41, 9.69], [1.85, 4.99, 7.03], [7.77, 2.22, 10.13], [2.57, 8.14, 1.23], [5.49, 10.25, 7.93], [7.21, 5.12, 9.99], [0.21, 6.5, 1.45], [0.56, 4.72, 4.09], [4.42, 5.17, 5.86], [3.62, 2.83, 3.74], [0.74, 2.06, 6.34], [5.1, 7.23, 10.61], [3.01, 2.39, 1.18], [7.81, 7.39, 1.16], [10.53, 10.25, 6.43], [1.12, 7.89, 6.89], [6.28, 2.87, 4.77], [8.71, 6.68, 3.62], [9.12, 3.4, 5.18], [10.38, 0.93, 9.14], [3.06, 5.33, 1.92], [8.27, 0.72, 7.15], [8.64, 10.7, 4.2], [0.11, 9.19, 3.35], [2.62, 10.44, 5.16], [5.11, 1.69, 9.59], [5.84, 10.39, 5.03], [2.07, 5.8, 10.0], [2.08, 2.85, 9.29], [3.53, 7.79, 8.16], [4.37, 4.6, 8.67], [8.85, 8.78, 8.97], [0.71, 10.69, 0.9], [5.21, 8.48, 2.57], [6.32, 7.29, 8.02], [8.97, 9.76, 1.35], [4.76, 7.78, 5.34], [10.01, 3.33, 8.07], [2.23, 0.11, 7.99], [6.99, 3.9, 7.56], [5.82, 3.17, 1.19], [7.01, 5.67, 5.5], [3.61, 10.42, 10.55], [8.11, 8.42, 6.03], [0.11, 3.55, 0.38], [9.64, 5.98, 6.64], [6.2, 0.47, 2.14]], "Zn": [[2.02, 9.04, 8.24], [4.46, 3.17, 5.4], [3.33, 1.13, 9.09], [9.77, 5.21, 0.42], [4.27, 7.03, 1.66], [3.86, 6.31, 9.46], [5.82, 5.54, 7.41], [8.59, 4.54, 8.63], [1.66, 5.99, 3.19], [4.52, 4.02, 2.48], [7.37, 5.86, 2.32]]}}, "density": {"method": "The volume that VASP's r²SCAN+rVV10 gave after the learned potential's quench.", "known_error": "It was 4% from the measured density (root mean square) in 45 oxide glasses and dense films.", "g_per_cm3": 6.04}, "thermal_conductivity": {"method": "Calculated by the harmonic theory of Allen and Feldman, in r²SCAN+rVV10 without spin, by our plane-wave PAW DFT code. That relaxed the cell's atoms again at its volume, to 0.003 eV/Å, and found its force constants by perturbation theory, at 500 eV and Γ. They were interpolated to 4×4×4 wavevectors, with the long-ranged forces of the Born charges. A mode's diffusivity sums its couplings to the others by the heat flux, and we gave that sum's delta function a Gaussian's standard deviation of 0.99 meV, which is four spacings of the lower half of the modes. The modes have Bose–Einstein statistics, and the structure is frozen at every temperature. Anharmonicity, the long free paths of sound waves, any electrons' heat and a film's interfaces are left out.", "known_error": "It usually reads low, and it failed its check on films. For about 55 bulk oxide glasses at room temperature, it gave a median 0.8 of the measured value, and 0.65 to 1.1 for eight in ten. About a quarter of those were measured as diffusivities, which we multiplied by our own heat capacities. For 19 oxide and nitride films the median was 0.8 too, but that range was 0.5 to 1.6, and it predicted the changes between one laboratory's films no better than assuming none. In–Zn and In–Ga–Zn oxides read 0.45 to 0.75, and no oxide of Hf or Zr could be checked. Other temperatures are nearly unchecked, and the cold values can be much lower still, as Si₃N₄'s was at 100 K.", "at_300_k_w_per_m_k": 0.773, "along_x_y_and_z_at_300_k_w_per_m_k": [0.747, 0.824, 0.749], "by_temperature_w_per_m_k": {"100 K": 0.463, "150 K": 0.592, "200 K": 0.676, "250 K": 0.734, "300 K": 0.773, "400 K": 0.822, "500 K": 0.848, "600 K": 0.863}}, "dielectric_response": {"method": "Perturbation theory in r²SCAN+rVV10 by our DFT code, on a shifted 2×2×2 mesh, with the ions' part from the harmonic modes at Γ. One soft mode can dominate that part in a cell.", "known_error": "These weren't themselves checked against measurements. In 356 oxide cells both constants were a median 2% above those of a method in VASP, whose static constant erred by about 25% against measured oxides. That one was 1.6 to 1.8 times too high for five of nine films with much La or Zr, and only 0.4 to 0.6 of the four highest measured constants, those of Nb₂O₅, SrTa₂O₆, LaLuO₃ and a bismuth borate.", "electronic_dielectric_constant": 4.14, "static_dielectric_constant": 14.4, "mean_born_charges_e": {"Ga": 2.84, "In": 3.2, "O": -2.06, "Zn": 2.15}}, "notes_on_the_results": {"remarks": ["1 of the 6 melts showed Bragg peaks at first, and ended amorphous only when cooled again, faster."]}, "run_times": ["r²SCAN+rVV10 relaxation, perturbation theory with a field and Allen–Feldman sums in our DFT code (97 atoms): 673 s on 16 vCPUs (AMD EPYC)."]}